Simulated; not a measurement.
{"formula": "La2MnRhO6", "space_group": "C2/m", "property": "magnetic ground state among collinear orders", "method": {"name": "r²SCAN+U (U = 1.7 eV on Mn)", "program": "dft", "known_error": "On oxides and halides with a U in our tests, it told rightly whether a magnet has a net moment or is an antiferromagnet in 158 of 184, missed measured ordered moments by 0.3 μB on average, and gave an order to 10 of 11 that really have none. Its competing phases and elements may have used any of our builds. Put on one zero, their energies agreed within 0.13 meV per atom in nine of ten, but about one magnetic run in fifty ended in another state."}, "notes": ["The moments are spins alone, and a site's is that within a sphere whose radius is about 0.4 of its atom's shortest bond.", "A label such as O1 counts that element's sites, in the structure's order.", "In our tests on oxides, the gap in r²SCAN with a U missed measured ones by 0.5 eV on average, and was about as often too wide as too narrow."], "caution": "Some of these results are doubtful; see the notes after them.", "structure": {"cell": {"a": 9.762, "b": 5.416, "c": 5.552, "beta": 122.83}, "sites": [["La", "4i", 0.2519, 0, 0.761], ["Mn", "2a", 0, 0, 0], ["Rh", "2d", 0, 0.5, 0.5], ["O", "4i", 0.2546, 0, 0.3406], ["O", "8j", 0.053, 0.2471, 0.8118]], "relaxed_in": "r²SCAN+U (U = 1.7 eV on Mn)", "starting_structure": "a calculated one from the Alexandria database"}, "values": {"magnetic_order": "antiferromagnetic", "kind_of_order_is_decided_in_this_method": true, "net_moment_μB_per_formula_unit": 0.0, "site_moments_μB": {"Mn": [3.33, -3.33], "Rh": [0.04, -0.04], "O1": [0.05, -0.05]}, "list_of_orders": [{"order": "the ground state's order (spins opposed in none of the Mn–Mn pairs at 5.42 Å, none at 5.55 Å and all at 5.58 Å)", "energy_meV_per_magnetic_atom": -6.3}, {"order": "spins opposed in all of the Mn–Mn pairs at 5.42 Å, all at 5.55 Å and half at 5.58 Å", "energy_meV_per_magnetic_atom": -4.0}, {"order": "parallel spins", "energy_meV_per_magnetic_atom": 0}, {"order": "spins opposed in none of the Mn–Mn pairs at 5.42 Å, all at 5.55 Å and all at 5.58 Å", "energy_meV_per_magnetic_atom": 5.1}]}, "measured": ["Measured on LaRh0.5Mn0.5O3 (perovskite, partially B-site disordered, Pnma): saturation moment per atom 0.34 μB (film, 10 K, SQUID magnetometry)."], "ground_state": {"method": "r²SCAN+U", "program": "dft", "energy_above_hull_meV_per_atom": 20}, "notes_on_the_results": {"notes": ["By their coarse meshes of k-points, the list's energies can be several meV off.", "Another structure of this formula, one from the Materials Project in space group P2_1/c, lies 6 meV per atom below the crystal.", "Spins are parallel out to 5.55 Å, and opposed in all of the Mn–Mn pairs at 5.58 Å and in all at 5.71 Å. The spins form alternating (100) layers, 4.1 Å apart.", "This is the lowest state found from six collinear starts. The list's distances and energies, per Mn, are from rougher runs with fewer k-points, on the structure relaxed from parallel spins. With the full k-points, and relaxed only where that promised a gain, this state lies 6.3 meV per Mn below parallel spins. Relaxing this order promised next to no gain, so its structure is the one to which the parallel start relaxed. The list leaves out further states, from +5.7 up.", "The electrons with a U may settle in several states, and this is the lowest that a search found in this cell."]}}